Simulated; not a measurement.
{"fragment": "SiH2I", "formula": "SiH2I", "covered_by": "W*, 23 in the cell, or 18.5 a nm²", "face": "tetragonal WSi₂(112)", "about": "Part of a network of reactions for the thermal atomic layer deposition of WSi2 on itself. The slab was cut from the crystal at rev-vdW-DF2's lattice (a = 3.226, c = 7.858 Å), and is 8.4 Å thick, with its lowest 57% of atoms held and Si outermost. In rev-vdW-DF2 it had the lowest surface energy of 19 endings of 9 low-index faces that aren't polar, each in its smallest cell, at chemical potentials midway between those of the film's equilibria with its two neighbouring solids. In rev-vdW-DF2's tests of this slab with Cl, CO and an adatom, a finer k-mesh than the energies' moved an energy of adsorption by up to 0.005 eV (0.3%), a wider cell (where the site was the same) by 0.04 eV (2.4%), and more held layers by 0.09 eV (5.5%), where the percentages are of those energies' mean size. Its outer atoms shift off their symmetric places, in patterns that lie within 0.02 eV a cell of one another. The film is taken to be this form of the crystal, though it may grow in another, or be amorphous.", "method": "Plane-wave PAW DFT in our DFT code. rev-vdW-DF2 made the structures and vibrations, from starts that learned potentials proposed, and r²SCAN+rVV10, optB88-vdW and RPBE are single points on those structures. optB88-vdW is close kin to rev-vdW-DF2, so their agreement shows little. RPBE has no dispersion, so it binds large fragments too weakly, to the slab and to each other. A star marks what is adsorbed. Energies are electronic, with no zero-point energy unless they say so. PET-MAD ran with D3 dispersion. The slab is W24Si60, with its lowest 48 atoms held, in a cell of 1.24 nm² by 27.5 Å, with a dipole correction. Its k-mesh is 2×2 shifted for structures and 3×3 for energies, which are extrapolated from a Gaussian smearing of 0.2 eV. Each energy had a search for lower electronic states. rev-vdW-DF2's also tested for a magnet, and the other methods have spin only where it found one. In a bond or a structure the slab's atoms are marked (s) and the layer's (l), and z is from the slab's highest atom under the layer alone. Atoms count as bonded within 1.22 times the sum of their covalent radii plus 0.1 Å, and hollows of different stacking aren't told apart. Wavenumbers are with the slab held still, so by the reduced mass the stretch of a bond to one of its atoms is too low, by up to about half where that atom is much the lighter. The layer is held still too, so the stretch of a heavy atom's bond to one of its light atoms can be several times too low. The layer serves as the surface. Its atoms stay near their places in the lowest arrangement found in which all touch the slab, and none of the slab's moves by over about 1.8 Å. Each energy is taken against that layer alone. Whatever the equation names is added to the whole layer. Whether such a layer would form, or last at a process's temperature, isn't tested here.", "the_layer_alone_in_rev-vdW-DF2": {"copies_by_their_bonds": {"W to 1 Si": 8, "W to 5 Si and 2 W": 5, "W to 2 Si": 4, "W to 3 Si and 1 W": 3, "W to 2 Si and 1 W": 2, "W to 5 Si and 1 W": 1}, "contacts_of_bonding_length_between_copies": {"W–W": 73}}, "known_errors": ["Against 9 binding energies of H, O and small molecules on Ru, Rh and Ir, derived from measurements, the mean absolute error was 0.33 eV (29% of the mean size) in rev-vdW-DF2, 0.49 (43%) in r²SCAN+rVV10, 0.33 (29%) in optB88-vdW and 0.29 (25%) in RPBE. In rev-vdW-DF2, all of them were too strong. RPBE's error is mostly that of NH₃ and two alkanes, which it binds too weakly or not at all. In rev-vdW-DF2, 7 differences between them of over 0.2 eV (0.61 on average) were 25% off, and 100% had the right sign. So rev-vdW-DF2 missed our pass mark (0.2 eV and 25%, with differences under 50% off and 85% right in sign). Trends between faces are barely tested. No measured case had a halogen, a precursor or a large ligand, or was on Mo or a compound.", "That check is of clean faces. Among spectators only two values were checked, water's binding among O on Ru and CO's barrier to burning among O on Rh (with 0.44 of a layer, against the measured 0.5), and the mean absolute error was 0.18 eV (20% of the mean size) in rev-vdW-DF2, 0.33 (37%) in r²SCAN+rVV10, 0.18 (21%) in optB88-vdW and 0.27 (30%) in RPBE. These are too few for a pass.", "A lower arrangement may exist. A fragment that is no step's reactant has seldom had such a start.", "Of 161 random states and tops on covered faces, a search twice as long from another seed found one lower by over 0.1 eV for 29 (18%), by 1.12 eV at most, and only a higher one for 25. It found one for 1 of the 2 that had none.", "In 14 random cases with no spin in the narrower cells, VASP's r²SCAN+rVV10 gave the saddles' heights over their two ends within 0.008 eV of this program's on average (1.0% of their mean size), and 0.04 eV at worst."], "search": "The learned potential PET-MAD relaxed 40 starts, and then 16 changes to the lowest. Another learned potential relaxed the lowest again, with more starts. DFT relaxed 3 of the proposed structures.", "reaction": "SiH4(g) + HI(g) → SiH2I* + 1.5 H2(g)", "its_energy_eV": {"covered": {"rev-vdW-DF2": -4.03, "r²SCAN+rVV10": -4.51, "optB88-vdW": -3.87, "RPBE": -3.24, "range": "1.27 eV, 32% of their mean size (0.64 eV without RPBE)", "signs": "agree"}}, "in_rev-vdW-DF2": {"bonded": "Si to 4 W; H to 1 W (×2); I to 1 W", "bonds_to_the_slab_Å": {"Si1–W(l)": [2.46, 2.52, 2.6, 2.7], "H2–W(l)": [1.97], "H3–W(l)": [1.9], "I4–W(l)": [2.87]}, "own_bonds_Å": {"Si1–H2": 1.69, "Si1–H3": 1.71, "Si1–I4": 2.6}, "bader_charge_e": -0.64, "bader_charges_e": {"Si1": 0.86, "H2": -0.57, "H3": -0.54, "I4": -0.39}, "work_function_eV": {"the_layer_alone": 4.53, "with_it": 4.42}, "wavenumbers_cm-1": "38 56 105 230 271 363 451 541 783 876 1339 1421", "structure_Å": "Si1 0.00 0.00 3.67; H2 -0.64 -1.39 4.39; H3 1.67 -0.32 3.87; I4 -0.14 1.95 5.39; W(l) -0.87 0.39 1.41; W(l) -1.41 -1.93 2.66; W(l) 1.89 0.03 2.02; W(l) 0.13 2.47 2.58"}, "notes": ["So that value says nothing of the layer's effect, and isn't given."], "doubts": ["Some of these results are doubtful; see the notes after them."], "notes_on_the_results": {"doubts": ["In rev-vdW-DF2 2 of 3 starts of SiH2I* didn't stay as they were. The lowest of those became SiH2* + I*, 0.95 eV below the given state, which may be short-lived.", "The layer itself may not last. In rev-vdW-DF2 a structure of it in which a copy rose out of contact with the slab lay 0.14 eV lower, and was set aside."]}, "run_times": ["a search for a fragment's layers with the learned potential PET-MAD (112 atoms): 5,081 s on 16 vCPUs (AMD EPYC).", "anneals by molecular dynamics, and relaxations with a learned potential, and not DFT (107 atoms): 39 s on one shared H100.", "relaxations with a learned potential, and not DFT, 2 runs (107 to 111 atoms): 2 to 11 s each on one shared H100.", "rev-vdW-DF2 relaxation of a slab in our DFT code, 8 runs (107 to 111 atoms): 163 to 431 s each on 16 vCPUs (AMD EPYC, Intel Xeon).", "rev-vdW-DF2 single point on a slab in our DFT code, with a search for lower electronic states, 4 runs (107 to 111 atoms): 27 to 498 s each on 16 vCPUs (AMD EPYC).", "a search for a fragment's poses with the learned potential PET-MAD (111 atoms): 307 s on 16 vCPUs (AMD EPYC).", "r²SCAN+rVV10 single point on a slab in our DFT code, with a search for lower electronic states, 2 runs (107 to 111 atoms): 254 to 396 s each on 16 vCPUs (Intel Xeon).", "optB88-vdW single point on a slab in our DFT code, with a search for lower electronic states, 2 runs (107 to 111 atoms): 53 to 55 s each on 16 vCPUs (AMD EPYC).", "RPBE single point on a slab in our DFT code, with a search for lower electronic states, 2 runs (107 to 111 atoms): 47 to 66 s each on 16 vCPUs (AMD EPYC).", "rev-vdW-DF2 force constants of an adsorbate by finite differences in our DFT code (111 atoms): 357 s on 16 vCPUs (AMD EPYC)."]}